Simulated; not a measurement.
{"formula": "Ca2Ir2O7", "space_group": "Fd-3m", "property": "Bader charges", "method": {"name": "r²SCAN, with Bader's analysis of the density", "program": "our DFT code", "known_error": "In our tests on over 100 crystals, our DFT code's and VASP's mean charges of an element differed by 0.01 e in the median, and by about 0.3 e at most, in perchlorates, where our DFT code's match a calculation with all the electrons."}, "notes": ["Sites are numbered by element in the order of the structure's list, and are given only where an element's atoms differ by 0.05 e or more.", "A Bader charge is not an oxidation state: in a salt it's usually smaller, and in an alloy it also counts how the atoms share the space.", "Our own script averages the atoms' charges, and gives any maximum of the density on a bond between two like atoms of a non-metal or metalloid to those atoms.", "Electrons between the atoms, as in an electride, count as an atom's unless the density has a maximum there.", "The values leave out spin–orbit coupling.", "The remaining notes are on the crystal's structure and ground state.", "Without a U, r²SCAN can turn an insulating oxide or halide with moments into a metal.", "r²SCAN can give a metal moments that are too large, or that the real one lacks, and can choose the wrong order."], "caution": "The crystal's structure or ground state is in some doubt; see the notes after the results.", "values": {"mean_charges_e": {"Ca": 1.6, "Ir": 2.1, "O": -1.06}, "charges_of_unlike_sites_e": {"O1": -1.41, "O2": -1.0}, "mean_basin_volumes_Å3": {"Ca": 11.5, "Ir": 11.3, "O": 12.4}}, "structure": {"origin_choice": 2, "cell": {"a": 10.189}, "sites": [["Ca", "16c", 0, 0, 0], ["Ir", "16d", 0.5, 0.5, 0.5], ["O", "8a", 0.125, 0.125, 0.125], ["O", "48f", 0.4279, 0.125, 0.125]], "relaxed_in": "r²SCAN", "starting_structure": "a calculated one from the Alexandria database"}, "ground_state": {"method": "r²SCAN", "program": "our DFT code", "energy_above_hull_meV_per_atom": 0, "magnetic_order": "ferromagnetic"}, "notes_on_the_results": {"notes": ["The remaining notes are on the crystal's structure and ground state.", "The moments vanish in a run with spin–orbit coupling, so the magnetic order that is given may exist only without it."]}, "run_times": {"this_property": ["Our DFT code, r²SCAN single point with Bader charges (22 atoms, 7×7×7 k-mesh, spin-polarised): 37 s on 16 vCPUs (AMD EPYC)."]}}